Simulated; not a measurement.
{"conductor": "NiSi (MnP type)", "space_group": "Pnma", "boundary": "(110) twin boundary", "disorientation_deg": 67, "guest": "Si in place of Ni", "series": ["The resistance that guests add to the (110) twin boundary of NiSi (MnP type)", "The resistance that Si adds to conductors' grain boundaries"], "method": "Landauer transmission at zero bias between two semi-infinite perfect crystals, from plane-wave PAW DFT in our DFT code, in r²SCAN, PBEsol and LAK (the meta-GGA of Lebeda, Aschebrock and Kümmel), all on one structure. The junction's potential comes from a slab of 138 atoms, with about 15 Å or more of each crystal, k-points that span 38 Å or more, a Gaussian smearing of 0.1 eV and no search for lower electronic states. Each crystal's potential comes from a bulk run of its own. The plane waves fade out smoothly around 480 eV in r²SCAN, 360 eV in PBEsol and 570 eV in LAK. The conductance per area, G, is averaged over the electrons' energies at 300 K, with the atoms at rest, and is summed over 923 inequivalent k-points in r²SCAN, which the program refined. With G₁ and G₂ the perfect crystals' ballistic conductances, the specific resistance is 1/G − (1/G₁ + 1/G₂)/2, a formula that takes the arriving electrons' directions to be randomised. 1 fΩ m² is 10⁻¹⁵ Ω m². Those sizes and methods are of the cell with 2.94 guests per nm². The clean boundary has the same cutoffs, in its own repeat.", "structure_found_by": "The clean boundary is flat, ordered and at 0 K. 999 trials on interatomic potentials, ranked by the learned potential PET-MAD, proposed its forms, at the crystal's own composition. r²SCAN relaxed the best in a periodic bicrystal, whose boundaries are about 13 Å apart, and this is the lowest that ended soundly, or the simplest that ties with it. It was then set between two perfect crystals at r²SCAN's lattice, which were held at the offset of that bicrystal's grains, and r²SCAN relaxed the 18 Å between them again, in a slab with about 7 Å or more of each. At 1.47 guests per nm², a learned potential proposed the guest's sites, r²SCAN relaxed 5 of them, and the lowest sound one was taken. Each denser cell starts from that site in a smaller repeat, with no new search, so it needn't be the lowest form at its coverage, and whether it would form wasn't calculated. Every cell was relaxed as a bicrystal with guests at one of its two boundaries, whose grains could part and slide, and then between perfect crystals as the clean one was. The guests are an ordered array, and not a random one. The dilute guest had no moment over 0.1 μB, so no cell has spin.", "tests": "On 15 ordered grain boundaries in 11 conductors, 25 Å of each crystal in the slab changed the resistance by at most 0.5%. Relaxing a region about 10 Å thicker around each of those boundaries changed its resistance by at most 2%. As a second code, SIESTA with TBtrans repeated 200 of our smaller ordered boundaries in PBEsol, on the same structures and by the same formula. Of those, 95 had a guest, and 183 were drawn at random. It gave no result on 2 more. Our DFT code's whole resistance differed from SIESTA's by a median 1.3%, and by at most 20%. In seven null tests, in which the guest was the host's own atom in a shaken supercell, the resistance came within 1.5% of the clean boundary's, and our margin for a real change is twice that. Without the refined run, what the guests add in the main method moved by a median 0.2% of the clean boundary's resistance, and by at most 3%, in 51 cells of 19 cases. A null test at copper's coherent twin was then 3.6% off, so without that run the margin is 7% at a boundary that reflects under a tenth.", "lab_check": "We found no usable measurement of what a known amount of an impurity adds to a boundary's resistance. On elemental metals' clean boundaries this method missed its lab check, as in earlier studies, since real polycrystals resisted up to several times as much.", "the_dilute_site": {"about": "In r²SCAN, PBEsol and RPBE, on r²SCAN's structures, scaled to each method's lattice, at a fixed length and at 0 K. A negative energy favours the boundary over the guest's lowest such site in the bulk. In 20 tests, twice the area moved such an energy by about 0.04 eV on average (3 to 6% of the mean size), and by 0.2 eV at most. The lab check above isn't of these energies.", "sort": "in place of Ni", "distance_from_the_boundary's_plane_A": 1.2, "segregation_energy_eV": {"r²SCAN": -0.44, "PBEsol": -0.45, "RPBE": -0.41}}, "by_coverage": [{"guests_per_nm2": 1.47, "guests'_spacing_along_their_rows_and_between_those_A": [8.3, 8.2], "doubts": ["Some of these results are doubtful; see the notes after them."], "results": {"r²SCAN": {"specific_resistance_fOhm_m2": 1.21, "conductance_per_fOhm_m2": 0.349, "perfect_crystal's_ballistic_conductance_per_fOhm_m2": 0.605, "percent_of_channels_reflected": 42.3, "program's_estimate_of_the_k_sum's_error_in_the_conductance_percent": 0.8}, "PBEsol": {"specific_resistance_fOhm_m2": 1.17, "conductance_per_fOhm_m2": 0.3583, "perfect_crystal's_ballistic_conductance_per_fOhm_m2": 0.617, "percent_of_channels_reflected": 41.9, "program's_estimate_of_the_k_sum's_error_in_the_conductance_percent": 0.8}, "LAK": {"specific_resistance_fOhm_m2": 1.24, "conductance_per_fOhm_m2": 0.3438, "perfect_crystal's_ballistic_conductance_per_fOhm_m2": 0.599, "percent_of_channels_reflected": 42.6, "program's_estimate_of_the_k_sum's_error_in_the_conductance_percent": 0.9}}, "clean_boundary's_specific_resistance_fOhm_m2": {"r²SCAN": 1.17, "PBEsol": 1.15, "LAK": 1.19}, "added_resistance_fOhm_m2": {"r²SCAN": 0.04, "PBEsol": 0.02, "LAK": 0.05}, "added_as_percent_of_the_clean": {"r²SCAN": 4, "PBEsol": 2, "LAK": 4}, "agreement": "The change is within our margin of 3% in some of the methods.", "in_r²SCAN": {"guest's_neighbours_within_1.25_times_its_shortest_bonds_A": {"Ni": [2.41, 2.53, 2.55, 2.6, 2.93], "Si": [2.43, 2.43, 2.47, 2.49, 2.7, 2.78]}, "widening_over_the_clean_boundary_A": 0.06, "grains'_slide_from_the_start_A": 0.02, "largest_change_in_a_distance_under_3.5_A_from_the_start_A": 0.03, "guest's_Bader_charge_e": 0.04}, "notes_on_the_results": {"doubts": ["In r²SCAN and PBEsol and LAK this cell or the clean one lacks the second, refined self-consistent run, so their difference is less sure."]}}, {"guests_per_nm2": 2.94, "guests'_spacing_along_their_rows_and_between_those_A": [5.6, 6.1], "doubts": ["Some of these results are doubtful; see the notes after them."], "results": {"r²SCAN": {"specific_resistance_fOhm_m2": 1.31, "conductance_per_fOhm_m2": 0.338, "perfect_crystal's_ballistic_conductance_per_fOhm_m2": 0.605, "percent_of_channels_reflected": 44.1, "program's_estimate_of_the_k_sum's_error_in_the_conductance_percent": 0.8}, "PBEsol": {"specific_resistance_fOhm_m2": 1.27, "conductance_per_fOhm_m2": 0.3454, "perfect_crystal's_ballistic_conductance_per_fOhm_m2": 0.616, "percent_of_channels_reflected": 43.9, "program's_estimate_of_the_k_sum's_error_in_the_conductance_percent": 0.7}, "LAK": {"specific_resistance_fOhm_m2": 1.32, "conductance_per_fOhm_m2": 0.3346, "perfect_crystal's_ballistic_conductance_per_fOhm_m2": 0.6, "percent_of_channels_reflected": 44.2, "program's_estimate_of_the_k_sum's_error_in_the_conductance_percent": 0.8}}, "clean_boundary's_specific_resistance_fOhm_m2": {"r²SCAN": 1.17, "PBEsol": 1.15, "LAK": 1.19}, "added_resistance_fOhm_m2": {"r²SCAN": 0.14, "PBEsol": 0.12, "LAK": 0.13}, "added_as_percent_of_the_clean": {"r²SCAN": 12, "PBEsol": 11, "LAK": 11}, "agreement": "All 3 methods with a value have it raise the resistance, by 11% to 12%.", "in_r²SCAN": {"guest's_neighbours_within_1.25_times_its_shortest_bonds_A": {"Ni": [2.35, 2.47, 2.48, 2.62], "Si": [2.42, 2.42, 2.47, 2.47, 2.74, 2.83]}, "widening_over_the_clean_boundary_A": 0.12, "grains'_slide_from_the_start_A": 0.12, "largest_change_in_a_distance_under_3.5_A_from_the_start_A": 0.25, "guest's_Bader_charge_e": 0.04}, "notes_on_the_results": {"doubts": ["In r²SCAN and PBEsol and LAK this cell or the clean one lacks the second, refined self-consistent run, so their difference is less sure."]}}], "the_boundary": {"about": "In r²SCAN, for the clean boundary in the periodic bicrystal. A bond joins unlike atoms within 2.94 Å. An atom is disturbed if its neighbours lie, as a root mean square, over a tenth of the shortest bond from their places in either grain.", "lattice_constants_A": [5.111, 3.345, 5.569], "energy_J_m2": 0.647, "excess_volume_A3_per_A2": -0.05, "repeat's_area_A2": 34.0, "the_boundary's_plane_is": "a glide plane", "disturbed_atoms_per_nm2": 35.3, "net_bonds_missing_per_nm2": 0.0, "shortest_distances_A": {"bicrystal": {"Ni–Ni": 2.6, "Ni–Si": 2.25, "Si–Si": 2.5}, "bulk": {"Ni–Ni": 2.64, "Ni–Si": 2.26, "Si–Si": 2.65}}}, "structure_at_2.94_guests_per_nm2": {"guest's_place_among_the_atoms_between_counted_from_0": 23, "repeat_in_the_plane_A": [[5.5689, 0.0, 0.0], [0.0, 6.1081, 0.0]], "lower_crystal": {"fills_the_heights_below_A": 3.458, "vectors_A": [[5.5689, 0.0, 0.0], [0.0, 6.1081, 0.0], [0.0, -1.8314, 2.7987]], "atoms_A": [["Ni", 8.022, 5.075, 5.579], ["Ni", 5.237, 6.232, 8.334], ["Ni", 5.918, 8.37, 9.734], ["Ni", 8.702, 7.213, 6.978], ["Si", 4.65, 5.807, 6.057], ["Si", 7.434, 5.5, 7.855], ["Si", 9.29, 7.638, 9.255], ["Si", 6.506, 7.945, 7.457]]}, "atoms_between_A": [["Si", 3.726, 5.202, 3.662], ["Ni", 0.353, 5.923, 4.143], ["Ni", 3.139, 2.95, 4.173], ["Si", 0.949, 3.685, 4.658], ["Si", 1.873, 1.232, 5.049], ["Ni", 5.237, 1.976, 5.506], ["Ni", 2.46, 5.089, 5.591], ["Si", 4.666, 5.825, 6.072], ["Si", 3.726, 3.371, 6.442], ["Ni", 0.36, 4.122, 6.958], ["Ni", 3.143, 1.113, 6.987], ["Si", 0.952, 1.821, 7.386], ["Si", 1.901, 5.519, 7.92], ["Ni", 2.434, 3.273, 8.357], ["Ni", 5.257, 0.138, 8.368], ["Si", 4.58, 4.036, 8.804], ["Si", 3.716, 1.571, 9.244], ["Ni", 0.339, 2.339, 9.555], ["Ni", 3.196, 5.443, 9.954], ["Si", 0.987, 0.171, 10.278], ["Si", 1.725, 3.807, 10.581], ["Ni", 2.395, 1.684, 11.167], ["Si", 4.617, 2.297, 11.481], ["Si", 5.178, 4.699, 11.491], ["Si", 3.559, 0.17, 12.349], ["Ni", 3.15, 3.947, 12.415], ["Ni", 0.26, 0.695, 12.606], ["Si", 1.02, 2.931, 13.04], ["Si", 1.739, 5.307, 13.668], ["Ni", 5.161, 4.626, 13.965], ["Ni", 2.379, 1.389, 13.985], ["Si", 4.565, 0.78, 14.584], ["Si", 3.624, 3.175, 14.802], ["Ni", 0.317, 2.46, 15.345], ["Ni", 3.08, 5.425, 15.541], ["Si", 0.865, 4.681, 15.936], ["Si", 1.796, 1.049, 16.297], ["Ni", 5.181, 0.299, 16.807], ["Ni", 2.414, 3.276, 16.825], ["Si", 4.599, 2.565, 17.268], ["Si", 3.677, 4.978, 17.752], ["Ni", 0.304, 4.262, 18.191], ["Ni", 3.086, 1.147, 18.209], ["Si", 0.893, 0.416, 18.716], ["Si", 1.825, 2.858, 19.104], ["Ni", 5.19, 2.128, 19.569], ["Ni", 2.401, 5.122, 19.646], ["Si", 4.604, 4.38, 20.119], ["Si", 3.678, 0.725, 20.502], ["Ni", 0.302, 6.1, 20.992], ["Ni", 3.086, 2.968, 21.027], ["Si", 0.887, 2.246, 21.5]], "upper_crystal": {"fills_the_heights_above_A": 21.707, "vectors_A": [[-5.5689, 0.0, 0.0], [0.0, -6.1081, 0.0], [0.0, 1.8314, 2.7987]], "atoms_A": [["Ni", -2.487, 1.138, 18.23], ["Ni", 0.297, -0.019, 20.986], ["Ni", -0.383, -2.157, 22.385], ["Ni", -3.167, -1.0, 19.629], ["Si", 0.885, 0.406, 18.709], ["Si", -1.899, 0.713, 20.507], ["Si", -3.755, -1.425, 21.906], ["Si", -0.971, -1.732, 20.108]]}}, "run_times": ["r²SCAN relaxation between two leads, in our DFT code (92 atoms): 12 s on one H200.", "r²SCAN relaxation of a bicrystal and its third vector, in our DFT code (144 atoms): 87 s on 32 vCPUs (AMD EPYC).", "r²SCAN relaxation of a bicrystal and its third vector, in our DFT code (144 atoms): 18 s on one H200.", "r²SCAN relaxation between two leads, in our DFT code, 2 runs (92 to 184 atoms): 134 to 170 s each on 32 vCPUs (AMD EPYC).", "r²SCAN transmission in our DFT code, 3 runs (138 to 276 atoms): 1,299 to 4,291 s each on 32 vCPUs (AMD EPYC).", "PBEsol transmission in our DFT code, 3 runs (138 to 276 atoms): 1,944 to 9,216 s each on 32 vCPUs (Intel Xeon).", "LAK transmission in our DFT code, in which at least one calculation stopped for want of memory (276 atoms): 1,100 s on 32 vCPUs (AMD EPYC 9755).", "LAK transmission in our DFT code (276 atoms): 483 s on one H100.", "LAK transmission in our DFT code, 2 runs (138 atoms): 2,726 to 4,557 s each on 32 vCPUs (Intel Xeon).", "r²SCAN relaxation of a bicrystal and its third vector, in our DFT code, 2 runs (72 atoms): 42 to 80 s each on 16 vCPUs (AMD EPYC)."]}